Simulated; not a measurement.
{"formula": "Mn4O7F", "space_group": "C2", "property": "magnetic ground state among collinear orders", "method": {"name": "r²SCAN+U (U = 1.7 eV on Mn)", "program": "dft", "known_error": "On oxides and halides with a U in our tests, it told rightly whether a magnet has a net moment or is an antiferromagnet in 158 of 184, missed measured ordered moments by 0.3 μB on average, and gave an order to 10 of 11 that really have none. Its competing phases and elements may have used any of our builds. Put on one zero, their energies agreed within 0.13 meV per atom in nine of ten, but about one magnetic run in fifty ended in another state."}, "notes": ["The moments are spins alone, and a site's is that within a sphere whose radius is about 0.4 of its atom's shortest bond.", "A label such as Mn1 counts that element's sites, in the structure's order.", "The polarisation is averaged over about 0.1 eV."], "caution": "Some of these results are doubtful; see the notes after them.", "values": {"magnetic_order": "ferromagnetic", "kind_of_order_is_decided_in_this_method": false, "net_moment_μB_per_formula_unit": 13.0, "magnetisation_T": 1.32, "site_moments_μB": {"Mn1": 2.81, "Mn2": 2.79, "Mn3": 3.41, "Mn4": 2.74, "Mn5": 2.72, "Mn6": 2.91, "O1": -0.07, "O2": -0.05, "O3": -0.05, "O4": -0.06, "O5": -0.05, "O7": -0.08, "F": 0.04}, "spin_polarisation_at_fermi_level_percent": 100, "whole_band_gap_of_the_insulating_spin_eV": 2.89, "list_of_orders": [{"order": "parallel spins", "energy_meV_per_magnetic_atom": 0}, {"order": "spins opposed in none of the Mn2–Mn5 pairs at 2.82 Å, all of the Mn4–Mn6 pairs at 2.89 Å, none of the Mn1–Mn5 pairs at 2.92 Å, none of the Mn3–Mn6 pairs at 2.99 Å, none of the Mn5–Mn6 pairs at 3.47 Å, all of the Mn4–Mn5 pairs at 3.50 Å and none of the Mn2–Mn6 pairs at 3.51 Å", "energy_meV_per_magnetic_atom": 5.6}, {"order": "spins opposed in all of the Mn2–Mn5 pairs at 2.82 Å, none of the Mn4–Mn6 pairs at 2.89 Å, none of the Mn1–Mn5 pairs at 2.92 Å, none of the Mn3–Mn6 pairs at 2.99 Å, none of the Mn5–Mn6 pairs at 3.47 Å, none of the Mn4–Mn5 pairs at 3.50 Å and all of the Mn2–Mn6 pairs at 3.51 Å", "energy_meV_per_magnetic_atom": 10.4}]}, "structure": {"cell": {"a": 9.767, "b": 10.722, "c": 4.38, "beta": 90.22}, "sites": [["Mn", "2a", 0, 0, 0], ["Mn", "2a", 0, 0.4969, 0], ["Mn", "2b", 0, 0.2466, 0.5], ["Mn", "2b", 0, 0.7493, 0.5], ["Mn", "4c", 0.2432, 0.6386, 0.0225], ["Mn", "4c", 0.2446, 0.9005, 0.486], ["O", "4c", 0.0845, 0.8788, 0.7305], ["O", "4c", 0.085, 0.626, 0.7723], ["O", "4c", 0.0878, 0.126, 0.7665], ["O", "4c", 0.0887, 0.3771, 0.731], ["O", "4c", 0.1626, 0.5126, 0.2388], ["O", "4c", 0.1639, 0.7626, 0.2764], ["O", "4c", 0.1655, 0.0175, 0.2247], ["F", "4c", 0.1779, 0.2646, 0.2376]], "relaxed_in": "r²SCAN+U (U = 1.7 eV on Mn)", "starting_structure": "a calculated one from the Materials Project"}, "ground_state": {"method": "r²SCAN+U", "program": "dft", "energy_above_hull_meV_per_atom": 49}, "notes_on_the_results": {"notes": ["By their coarse meshes of k-points, the list's energies can be several meV off.", "This is the lowest state found from 50 collinear starts. The list's distances and energies, per Mn, are from rougher runs with fewer k-points, on the structure relaxed from parallel spins. With the two compared states relaxed and with the full k-points, the best other state lies 4.2 meV per Mn higher. The list leaves out further states, from +13.0 up.", "The electrons with a U may settle in several states, and this is the lowest that a search found in this cell.", "It is a half-metal, with its gap in the minority spin.", "The crystal comes out as a metal with its U, which suits insulators: a U favours moments, and an order of charges or orbitals that would open a gap can be missed."]}}